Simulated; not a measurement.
{"formula": "Li2BeB2O5", "space_group": "C2/c", "property": "band gap", "method": {"name": "HSE06, without phonons or spin–orbit coupling, but for the values that name the coupling", "program": "dft"}, "notes": ["Coordinates of k are in the reciprocal axes of the conventional cell."], "values": {"band_gap_eV": 7.53, "gap_type": "indirect", "valence_top_at": "zone-boundary point k = (0, 1, 0)", "conduction_bottom_at": "Γ", "least_direct_gap_eV": 7.63, "least_direct_gap_at": "Γ", "band_gap_with_spin_orbit_eV": 7.53}, "structure": {"cell": {"a": 5.38, "b": 8.301, "c": 7.955, "beta": 96.84}, "sites": [["Li", "8f", -0.0016, 0.2237, 0.0687], ["Be", "4e", 0, 0.7626, 0.25], ["B", "8f", 0.1869, 0.4865, 0.1679], ["O", "4e", 0, 0.4116, 0.25], ["O", "8f", 0.1515, 0.1186, 0.891], ["O", "8f", 0.1857, 0.3511, 0.65]], "relaxed_in": "r²SCAN", "starting_structure": "a calculated one from the Open Quantum Materials Database"}, "ground_state": {"method": "r²SCAN", "program": "dft", "energy_above_hull_meV_per_atom": 33, "band_gap_eV": 6.41, "magnetic_order": "none"}, "notes_on_the_results": {"notes": ["Spin–orbit coupling doesn't change the gap in r²SCAN on this structure, and so is taken not to change HSE06's."], "on_the_method": {"known_error": "In our tests on 19 crystals other than halides to which it gave over 6 eV, HSE06 missed the measured gap, mostly an edge of absorption, by 0.65 eV on average, and was usually too narrow."}}, "run_times": {"this_property": ["HSE06 single point with band energies (20 atoms, 30 k-points, bands at 5 k-points): 16 s on 16 vCPUs (Intel Xeon).", "r²SCAN+SOC single point with band energies (20 atoms, 63 k-points, with a search for the band edges over many further k-points): 11 s on 16 vCPUs (Intel Xeon).", "Together these used 7.2 vCPU-minutes.", "Of these, the runs added for a study of the band edges with spin–orbit coupling (methods run: r²SCAN+SOC) used 2.9 vCPU-minutes.", "A calculation may also rest on runs that weren't added for it."]}}